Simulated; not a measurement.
{"formula": "La4Y3ScTe8", "space_group": "R-3m", "property": "band gap", "method": {"name": "HSE06, without phonons or spin–orbit coupling", "program": "dft", "known_error": "In our tests HSE06 closed several narrow gaps, of up to 0.3 eV, and an optical one of 0.75 eV. A zero can also be false where the real crystal has a lower symmetry."}, "notes": ["The calculation keeps the crystal's symmetry, so it could miss a gap that needs orbitals or charges to order, or atoms to pair."], "structure": {"cell": {"a": 8.786, "c": 22.096}, "sites": [["La", "3a", 0, 0, 0], ["La", "9e", 0.5, 0, 0], ["Y", "9d", 0.5, 0, 0.5], ["Sc", "3b", 0, 0, 0.5], ["Te", "6c", 0, 0, 0.2442], ["Te", "18h", 0.1632, 0.8368, 0.576]], "relaxed_in": "r²SCAN+rVV10", "starting_structure": "a calculated one from the Alexandria database"}, "values": {"band_gap_eV": 0.0, "band_gap_with_spin_orbit_eV": null}, "ground_state": {"method": "r²SCAN+rVV10", "program": "dft", "energy_above_hull_meV_per_atom": 25, "band_gap_eV": 0.0, "band_gap_with_spin_orbit_eV": 0.0, "magnetic_order": "none"}, "notes_on_the_results": {"notes": ["HSE06 with spin–orbit coupling wasn't run, since so plain a metal would have no gap with it either."]}, "run_times": {"this_property": ["HSE06 single point with band energies (16 atoms, 3×3×3 k-mesh, bands at 8 k-points): 80 s on 16 vCPUs (Intel Xeon)."]}}